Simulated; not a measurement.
{"formula": "KNdS2", "space_group": "R-3m", "property": "point defect", "of": {"defect": "interstitial K"}, "method": {"name": "HSE06 supercell at one k-point, with the atoms held where r²SCAN+rVV10 left them after a search in PBEsol, and corrected for its size", "program": "VASP 6.6.1, with our DFT code for the band gap and the permittivities, and pydefect 0.10.1 for the correction"}, "notes": ["Charges from +1 to −1 were calculated, in a supercell of 48 atoms whose images lie 11.3 Å apart. There, at one mean-value k-point, away from Γ, VASP relaxed six defect structures with PBEsol, and then, with r²SCAN+rVV10, the best at each charge that the defect held. A relaxation stops, often at its first step in the second functional, once it is predicted to gain under 4 meV more in the first or 8 meV in the second, and that gain is counted. One that runs out of steps may have up to 50 meV left. The size correction (after Kumagai and Oba) uses a static permittivity of 7.2 to 14.5 by axis.", "Only its likeliest places were calculated, so a lower one may have been missed. Only the nearest neighbours are listed, so longer bonds may be left out.", "The remaining notes are on the crystal's structure and ground state.", "Nd is calculated as trivalent, with its 4f electrons held in the core, so their moment and levels are left out. Its PAW file is pslibrary's, regenerated with an added f projector that was set by agreement with VASP.", "The gap in r²SCAN+rVV10 is usually too narrow, but the 4f levels that are left out, above all Pr's and Tb's, can really lie inside a wide gap, and make the real one narrower still."], "caution": "Some of these results are doubtful; see the notes after them.", "values": {"host_band_gap_eV": 3.13, "stable_charges": [1, 0], "transition_levels": [{"charges": "+1/0", "above_valence_band_eV": 3.07, "below_conduction_band_eV": 0.06, "kind": "shallow donor"}]}, "structure": {"cell": {"a": 4.17, "c": 21.857}, "sites": [["K", "3a", 0, 0, 0], ["Nd", "3b", 0, 0, 0.5], ["S", "6c", 0, 0, 0.237]], "relaxed_in": "r²SCAN+rVV10", "starting_structure": "a measured one from the Crystallography Open Database"}, "ground_state": {"method": "r²SCAN+rVV10", "program": "our DFT code", "energy_above_hull_meV_per_atom": 0, "magnetic_order_without_4f_moments": "none"}, "notes_on_the_results": {"notes": ["VASP then ran HSE06 on two of the defect's structures and on the perfect cell, with the atoms held. Those are the states that were stable in r²SCAN or might become so, and the hybrid hasn't tested any other charge. The valence-band top is the perfect cell's highest level, moved by r²SCAN's step from its k-point to the true top, and the gap of 3.1 eV is HSE06's by our DFT code. The 4f electrons of Nd are held in the core, so any band edge, level or trapping that they would bring is left out.", "As the Fermi level rises through the gap, the defect's charge goes from +1 to 0. (+1/0) is shallow: no deeper state of its electron was found, and a hydrogen-like model with a calculated band mass of 0.55 free-electron masses binds it by roughly 0.057 eV. No negative state was found to be stable in the gap.", "Counting from the valence-band top, the study from r²SCAN+rVV10's energies, in the same gap, has (+1/0) shallow, about 0.057 eV from the conduction-band bottom by a hydrogen-like model.", "At a charge of +1, it has 4 S at 2.80 to 2.93 Å, 3 K at 2.93 Å and 1 Nd at 3.37 Å.", "In HSE06 some of the charge is in a band at a charge of 0, so that state is left out.", "These further numbers aren't settled. A state at a charge of 0 isn't counted, since some of the charge is in a band. If it is counted, then by HSE06's own states, at +1 and 0, (+1/0) lies 0.14 eV below the conduction-band bottom. The energy of so spread an electron depends on the cell. At its one k-point, the perfect crystal's lowest empty level lies 0.12 eV above the conduction-band bottom, and the electron gains up to 0.10 eV by exchange with itself.", "A shallow level's depth isn't the hybrid's own, since the model takes its mass and permittivity from the study in r²SCAN. HSE06 often makes so wide a gap too narrow, by a few tenths of an eV or, in the widest, by over 2 eV, so levels may lie further from one edge or both than is given, and one just inside the true gap may be missed.", "The remaining notes are on the crystal's structure and ground state.", "Learned potentials relaxed some other structures of this formula and put them higher, and DFT didn't calculate them, so one may still be lower."], "on_the_method": {"known_error": "This sort of defect wasn't checked systematically, but donors' levels deeper than 0.1 eV were 0.3 eV from measured ones on average, and anion vacancies' 0.5 eV."}}, "run_times": {"this_property": ["Our DFT code, r²SCAN single point, 2 runs (4 atoms): 9 s (108 k-points) and 13 s (392 k-points) on 4 vCPUs (Intel Xeon).", "Our DFT code, r²SCAN single point with band energies, 3 runs (4 atoms): from 6 s (108 k-points, bands at 8 k-points) to 12 s (196 k-points, bands at 4 k-points) on 4 vCPUs (Intel Xeon), summing to 28 s.", "Our DFT code, HSE06 single point (4 atoms, 108 k-points): 22 s on 16 vCPUs (Intel Xeon).", "Our DFT code, r²SCAN DFPT Γ-point phonons, permittivity and Born charges with their ground state (4 atoms, 108 k-points, 144-point k-mesh for the field's response in a reduced basis, 400-point k-mesh for the sum of the electric susceptibility): 4.4 min on 4 vCPUs (Intel Xeon).", "pydefect, finite-size charge corrections, 7 runs: 2 to 4 s each on 4 vCPUs, summing to 21 s.", "Its runs, timed or not, include those on the perfect crystal, and the semilocal search for the defect's structures."]}}